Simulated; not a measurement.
{"title": "On CoCl₂(10-14), one Co atom takes 2 CH₃CN", "sort": "ligand addition", "process": "A model of a step in thermal atomic layer etching. Materials and reagents are varied systematically, so this pair needn't be a known or workable etch.", "surface": "CoCl₂(10-14). The reacting atom is one of the top Co atoms, chosen for its low coordination. It starts with 5 Cl as neighbours, of which no Cl is terminal.", "notation": "Each energy is that of its equation's right side less the left, so it's negative where energy is released. What isn't in square brackets is a gas.", "series": [{"series": "On chlorides, heavier halides and chlorinated surfaces, a metal atom takes 2 CH₃CN", "what_changes": "the surface", "here": "CoCl₂(10-14)"}, {"series": "On the (10-14) face of a dichloride of the CdCl₂ type, a metal atom takes 2 CH₃CN", "what_changes": "the compound", "here": "CoCl₂"}, {"series": "On CoCl₂(10-14), one Co atom takes 2 of a neutral base", "what_changes": "the ligand", "here": "CH₃CN"}, {"series": "On CoCl₂(10-14), one Co atom takes one CH₃CN after another", "what_changes": "their number", "here": 2}], "method": {"slab": "The slab was cut from the crystal, at r²SCAN+rVV10's lattice, as a stoichiometric and nonpolar one whose ending the learned potential PET-MAD chose. Both its sides were relaxed in r²SCAN+rVV10 before its lowest atoms were held. Its ions start in high spin, all parallel. The searches for lower electronic states keep that order, and no Hubbard U is used. For this record DFT relaxed all but the 18 held atoms of the slab's 72 (Co₂₄Cl₄₈), in a periodic cell of 12.70 by 12.70 Å at 67° (1.49 nm²) that is 27.5 Å high.", "dft": "Plane-wave PAW DFT in our DFT code, with a cutoff of 570 eV (around which the plane waves fade out), the Γ point alone, Gaussian smearing of 0.02 eV and a dipole correction. Each gas is one molecule in a box, at the same cutoff. Structures were converged on r²SCAN+rVV10's own forces, to 0.03 eV/Å unless a doubt says otherwise, by our optimiser, in which a learned potential only chooses the next point. Each energy is then a single point with a search for lower electronic states, magnetic ones included. The values in HSE06-D3(BJ), rev-vdW-DF2, RPBE and ωB97M-V are such single points on r²SCAN+rVV10's structures, and not those methods' own minima or saddles. RPBE has no dispersion term, so can put a state that dispersion binds, as it does a large adsorbed molecule, far too high.", "search": "Each changed surface was searched with the potential PET-MAD-S 1.6, learned from r²SCAN without spin, with D3(BJ) added, in 144 to 480 relaxations from random starts, short hot dynamics, ligands placed anew and hops of anions. That potential was shown Mg in place of Co, and Zn for the reacting atom. The lowest forms were then annealed and ranked again by a second learned potential, for further starts. Only forms in which every ligand is whole and bonded to the reacting atom, and no other metal atom has moved by over 1.6 Å, were counted. Those counts include a deeper search, from new starts and with more moves of anions, for the surface with 2 CH₃CN on its Co atom and the surface without its Co atom and 2 Cl. The vacancy was also searched without the limit on moves, which gained 0.1 eV at most. Molecules' shapes and spins were searched with the learned potential OrbMol-v2. DFT relaxed the lowest one or few of each, and its own lowest is given. A lower form may exist.", "crystal": "The bulk crystal is CoCl₂ in the space group R-3m, relaxed in r²SCAN+rVV10, with a 7×7×7 mesh of k-points. It starts as a ferromagnet, and its largest moment in μB ends at 2.7 in HSE06-D3(BJ), 2.5 in RPBE, 2.5 in rev-vdW-DF2, 2.6 in r²SCAN+rVV10 and 2.7 in ωB97M-V."}, "known_errors": ["This sort of step hasn't been checked against measurements on surfaces.", "A search with twice the effort and another seed led DFT to a form of one of the changed surfaces over 0.1 eV lower in 11 of 46 repeated cases (by up to 1.33 eV). Those repeats were made without any deeper search. On halides, slabs with 1.5 to 2.1 times the atoms changed 12 cases' energies by 0.076 eV on average (2.1% of their mean size), and by at most 0.22. VASP, on the same structures and where it found the same total moments, changed 26 cases' energies by 0.035 eV on average (1.3% of their mean size), and by at most 0.18. A finer k-mesh changed 24 cases' energies by 0.007 eV on average (0.2% of their mean size), and by at most 0.08.", "With two or more ligands on the atom, one search alone can miss a far lower form. ", "Molecules and crystals passed our check of the changes between like cases, against measured or tabulated enthalpies, which include the vibrations that these energies lack. r²SCAN+rVV10's mean errors, with their shares of the enthalpies' mean size, were 0.17 eV (5%) for 19 sublimations of halides, 0.10 eV (9%) for 13 gaseous dimers and adducts, 0.31 eV (33%) for 9 gas reactions that each exchange two to four F for Cl (half of it from InF₃ alone) and 0.33 eV (35%) for 4 reactions that form gaseous acetylacetonates. In the first two groups its values mostly lie above the enthalpies. On r²SCAN+rVV10's structures the four shares were 4, 8, 50 and 52% in HSE06-D3(BJ); 11, 10, 39 and 46% in rev-vdW-DF2; 43, 42, 41 and 53% in RPBE; 4, 5, 35 and 24% in ωB97M-V.", "Energies are electronic ones, extrapolated to no smearing, with no zero-point, thermal or entropy terms and no spin–orbit coupling. They hold for this slab and coverage, and the slab's size wasn't varied for this case.", "These are differences between minima. No barrier was calculated, nor any decomposition of the ligands, and each gas is the one written molecule, though some would condense or form larger ones."], "values": [{"quantity": "energy to take up the last ligand", "definition": "[the surface with 1 CH₃CN on its Co atom] + CH₃CN → [the surface with 2 CH₃CN on its Co atom]", "eV": {"r²SCAN+rVV10": -0.66, "HSE06-D3(BJ)": -0.54, "rev-vdW-DF2": -0.6, "RPBE": 0.08, "ωB97M-V": -0.59}, "agreement": "The 4 methods with dispersion agree on the sign, and span 0.12 eV, or 18% of r²SCAN+rVV10's value. RPBE, without dispersion, has the opposite sign to r²SCAN+rVV10."}, {"quantity": "energy for the atom to leave with its ligands", "definition": "[the surface with 2 CH₃CN on its Co atom] → [the surface without its Co atom and 2 Cl] + CoCl₂(CH₃CN)₂", "eV": {"r²SCAN+rVV10": 2.37, "HSE06-D3(BJ)": 2.58, "rev-vdW-DF2": 1.66, "RPBE": -0.22, "ωB97M-V": 2.89}, "agreement": "The 4 methods with dispersion agree on the sign, and span 1.23 eV, or 52% of r²SCAN+rVV10's value. RPBE, without dispersion, has the opposite sign to r²SCAN+rVV10."}, {"quantity": "energy for the atom to leave as its plain halide", "definition": "[the starting surface] → [the surface without its Co atom and 2 Cl] + CoCl₂", "eV": {"r²SCAN+rVV10": 2.85, "HSE06-D3(BJ)": 3.03, "rev-vdW-DF2": 2.12, "RPBE": 0.88, "ωB97M-V": 3.11}, "agreement": "The 4 methods with dispersion agree on the sign, and span 0.99 eV, or 35% of r²SCAN+rVV10's value. RPBE, without dispersion, has the same sign as r²SCAN+rVV10."}, {"quantity": "energy of the whole removal from this site", "definition": "[the starting surface] + 2 CH₃CN → [the surface without its Co atom and 2 Cl] + CoCl₂(CH₃CN)₂", "eV": {"r²SCAN+rVV10": 0.88, "HSE06-D3(BJ)": 1.27, "rev-vdW-DF2": 0.34, "RPBE": -0.42, "ωB97M-V": 1.51}, "agreement": "The 4 methods with dispersion agree on the sign, and span 1.17 eV, or 133% of r²SCAN+rVV10's value. RPBE, without dispersion, has the opposite sign to r²SCAN+rVV10."}, {"quantity": "energy of the whole removal from the bulk crystal", "definition": "[one Co atom's share of the bulk crystal] + 2 CH₃CN → CoCl₂(CH₃CN)₂", "eV": {"r²SCAN+rVV10": 0.33, "HSE06-D3(BJ)": 0.6, "rev-vdW-DF2": 0.11, "RPBE": -0.52, "ωB97M-V": 0.78}, "agreement": "The 4 methods with dispersion agree on the sign, and span 0.67 eV, at least twice the size of r²SCAN+rVV10's value. RPBE, without dispersion, has the opposite sign to r²SCAN+rVV10."}], "notes": ["With 2 CH₃CN, a form with a ligand on a neighbouring atom may lie lower.", "With 2 CH₃CN, 1 of the surface's own Cl has gone to a new site, and that state's energy includes this, on which the methods can differ much.", "HSE06-D3(BJ)'s values are less sure, since the program warned of the starting surface, the surface with 1 CH₃CN on its Co atom, the surface with 2 CH₃CN on its Co atom and the surface without its Co atom and 2 Cl (dispersion reference change).", "D3's coefficients for Co switch near these structures, by a step of about 0.05 eV for each such atom, so HSE06-D3(BJ)'s values, and any that build on them, are less sure."], "states": {"about": "All of these are r²SCAN+rVV10's, unless a key names another method. An atom's number is its place in the cell, and a bonded neighbour is any atom within about 1.3 times the sum of the covalent radii. Atoms' moments are Hirshfeld's. A slab's gap and edges are those of the whole thin slab at its k-points, surface states and underside included, so they aren't the material's own. Where a molecule has no bound empty level, its LUMO is a state of its box. The dipole is the whole cell's, and is positive where its positive end is on top. Numbers differ from state to state. Positions are those of the reacting atom, its ligands and their bonded neighbours, or of the atoms around a vacancy, with the vacuum along +z.", "each": [{"state": "the starting surface", "formula": "Co₂₄Cl₄₈", "bonded_neighbours_Å": {"Co15": "Cl63 2.32, Cl62 2.32, Cl44 2.35, Cl60 2.49, Cl45 2.49"}, "bonds_that_tie_it_to_the_surface_Å": {"Co15": [2.32, 2.32, 2.35, 2.49, 2.49]}, "bader_charges_e": {"Co15": 1.21}, "moments_muB": {"cell": 72.0, "Co15": 2.64, "sizes on the other Co": "2.62 to 2.64"}, "gap_eV": {"r²SCAN+rVV10": 1.56, "HSE06-D3(BJ)": 3.9}, "band_edges_from_the_vacuum_eV": {"r²SCAN+rVV10": {"highest_filled": -6.66, "lowest_empty": -5.1}, "HSE06-D3(BJ)": {"highest_filled": -7.62, "lowest_empty": -3.72}}, "dipole_e_Å": 0.01, "positions_Å": "Co15 14.56 9.95 13.64; Cl44 14.70 9.74 11.30; Cl45 14.06 7.51 13.74; Cl60 17.00 9.46 13.74; Cl62 15.25 12.11 14.14; Cl63 12.31 10.15 14.15"}, {"state": "the surface with 1 CH₃CN on its Co atom", "formula": "Co₂₄C₂H₃NCl₄₈", "other_starts_relaxed_by_dft_lie_higher_by_eV": [0.0, 0.0], "bonded_neighbours_Å": {"Co15": "N73 2.08, Cl63 2.36, Cl62 2.36, Cl44 2.46, Cl45 2.58, Cl60 2.58"}, "bonds_that_tie_it_to_the_surface_Å": {"Co15": [2.36, 2.36, 2.46, 2.58, 2.58]}, "ligands'_bonds_to_metal_atoms_Å": ["CH₃CN: N73–Co15 2.08"], "rise_from_its_starting_place_Å": 0.35, "bader_charges_e": {"Co15": 1.27, "N73": -1.35, "sum over the ligands": 0.06}, "moments_muB": {"cell": 72.0, "Co15": 2.63, "sizes on the other Co": "2.62 to 2.64"}, "gap_eV": {"r²SCAN+rVV10": 1.51, "HSE06-D3(BJ)": 3.89}, "dipole_e_Å": 0.68}, {"state": "the surface with 2 CH₃CN on its Co atom", "formula": "Co₂₄C₄H₆N₂Cl₄₈", "other_starts_relaxed_by_dft_lie_higher_by_eV": [0.0, 0.23, 0.24], "bonded_neighbours_Å": {"Co15": "N73 2.04, N79 2.06, Cl63 2.36, Cl44 2.44, Cl45 2.51, Cl60 2.56"}, "bonds_that_tie_it_to_the_surface_Å": {"Co15": [2.36, 2.44, 2.51, 2.56]}, "ligands'_bonds_to_metal_atoms_Å": ["CH₃CN: N73–Co15 2.04", "CH₃CN: N79–Co15 2.06"], "rise_from_its_starting_place_Å": 0.3, "bader_charges_e": {"Co15": 1.32, "N73": -1.39, "N79": -1.37, "sum over the ligands": 0.1}, "moments_muB": {"cell": 72.0, "Co15": 2.63, "sizes on the other Co": "2.61 to 2.64"}, "gap_eV": {"r²SCAN+rVV10": 1.25, "HSE06-D3(BJ)": 3.84}, "band_edges_from_the_vacuum_eV": {"r²SCAN+rVV10": {"highest_filled": -5.41, "lowest_empty": -4.16}, "HSE06-D3(BJ)": {"highest_filled": -6.66, "lowest_empty": -2.82}}, "dipole_e_Å": 0.82, "positions_Å": "Co15 14.50 9.83 13.94; Cl44 14.67 9.73 11.50; Cl45 13.94 7.39 13.76; Cl60 17.02 9.43 13.78; Cl63 12.16 10.13 14.07; N73 14.92 11.80 14.25; C74 15.10 12.77 14.86; C75 15.34 13.92 15.67; H76 14.44 14.18 16.22; H77 16.16 13.68 16.36; H78 15.64 14.77 15.05; N79 14.81 9.48 15.94; C80 15.47 9.18 16.83; C81 16.33 8.78 17.92; H82 16.45 9.61 18.61; H83 15.91 7.91 18.43; H84 17.31 8.53 17.50"}, {"state": "CH₃CN", "formula": "C₂H₃N", "bader_charges_e": {"N1": -1.26}}, {"state": "the surface without its Co atom and 2 Cl", "formula": "Co₂₃Cl₄₆", "other_starts_relaxed_by_dft_lie_higher_by_eV": [0.93], "bonded_neighbours_Å": {"Cl43": "Co7 2.34, Co23 2.34", "Cl59": "Co10 2.22, Co23 2.44", "Cl60": "Co16 2.22, Co7 2.44", "Co23": "Cl43 2.34, Cl53 2.43, Cl59 2.44, Cl56 2.50, Cl50 2.50, Cl48 2.52", "Co7": "Cl43 2.34, Cl53 2.43, Cl60 2.44, Cl45 2.50, Cl32 2.51, Cl30 2.52", "Co10": "Cl59 2.22, Cl58 2.27, Cl57 2.29, Cl56 2.29", "Co16": "Cl60 2.22, Cl61 2.27, Cl47 2.29, Cl45 2.29"}, "moments_muB": {"cell": 69.0, "sizes on the other Co": "2.60 to 2.64"}, "gap_eV": {"r²SCAN+rVV10": 1.39, "HSE06-D3(BJ)": 3.7}, "dipole_e_Å": 0.09, "positions_Å": "Co7 14.15 7.48 11.44; Co10 18.08 11.65 13.58; Co16 11.62 7.37 13.58; Co23 16.99 9.37 11.44; Cl43 14.69 9.75 11.33; Cl59 17.01 9.72 13.85; Cl60 13.81 7.60 13.85"}, {"state": "CoCl₂(CH₃CN)₂", "formula": "CoC₄H₆N₂Cl₂", "other_starts_relaxed_by_dft_lie_higher_by_eV": [0.36], "bonded_neighbours_Å": {"Co1": "N10 1.96, N4 1.96, Cl3 2.18, Cl2 2.18"}, "bader_charges_e": {"Co1": 1.27, "Cl2": -0.66, "Cl3": -0.66, "N4": -1.35, "N10": -1.35}, "moments_muB": {"molecule": 3.0, "Co1": 2.53, "Cl2": 0.18, "Cl3": 0.18}, "homo_lumo_gap_eV": {"r²SCAN+rVV10": 1.61, "HSE06-D3(BJ)": 3.69}, "positions_Å": "Co1 8.16 10.16 9.92; Cl2 9.12 10.44 11.86; Cl3 6.50 8.79 9.67; N4 7.51 11.93 9.38; C5 6.98 12.94 9.24; C6 6.32 14.21 9.08; H7 6.67 14.91 9.84; H8 6.52 14.62 8.09; H9 5.24 14.07 9.19; N10 9.57 9.57 8.69; C11 10.40 9.04 8.10; C12 11.44 8.36 7.37; H13 12.33 8.29 7.99; H14 11.11 7.36 7.10; H15 11.68 8.91 6.46"}, {"state": "CoCl₂", "formula": "CoCl₂", "bonded_neighbours_Å": {"Co1": "Cl2 2.06, Cl3 2.06"}, "bader_charges_e": {"Co1": 1.06, "Cl3": -0.53}, "moments_muB": {"molecule": 3.0, "Co1": 2.58, "Cl2": 0.21, "Cl3": 0.21}}]}, "run_times": ["r²SCAN+rVV10 relaxation in our DFT code, with the learned potential PET-MAD choosing the steps, 12 runs (69 to 84 atoms): 333 to 1,727 s each on 16 vCPUs (AMD EPYC, Intel Xeon).", "r²SCAN+rVV10 single point in our DFT code, with a search for lower electronic states, 12 runs (69 to 84 atoms): 234 to 1,344 s each on 16 vCPUs (AMD EPYC, Intel Xeon).", "search for low forms with the learned potential PET-MAD and D3(BJ), 7 runs (69 to 84 atoms): 619 to 1,919 s each on 16 vCPUs (AMD EPYC, Intel Xeon).", "search for low forms with the learned potential PET-MAD and D3(BJ) (72 atoms): 906 s on 32 vCPUs (Intel Xeon).", "rev-vdW-DF2 single point in our DFT code, with a search for lower electronic states, 5 runs (69 to 84 atoms): 100 to 218 s each on 16 vCPUs (AMD EPYC, Intel Xeon).", "RPBE single point in our DFT code, with a search for lower electronic states, 5 runs (69 to 84 atoms): 73 to 167 s each on 16 vCPUs (AMD EPYC, Intel Xeon).", "HSE06-D3(BJ) single point in our DFT code, with a search for lower electronic states, 2 runs (69 to 72 atoms): 38 to 58 s each on one H100.", "ωB97M-V single point in our DFT code, with a search for lower electronic states, 3 runs (69 to 72 atoms): 124 to 126 s each on one H200.", "anneals by molecular dynamics, and relaxations with a learned potential, and not DFT, 4 runs (69 to 84 atoms): 91 to 155 s each on one shared H100.", "HSE06-D3(BJ) single point in our DFT code, with a search for lower electronic states, 2 runs (78 to 84 atoms): 1,477 to 1,878 s each on 16 vCPUs (AMD EPYC, Intel Xeon).", "a run of our DFT code that needed more memory, 3 runs (15 to 84 atoms): 246 to 3,086 s each on 16 vCPUs (AMD EPYC, Intel Xeon 6975P-C).", "ωB97M-V single point in our DFT code, with a search for lower electronic states, 2 runs (78 to 84 atoms): 135 to 150 s each on one H100.", "search for a molecule's low forms with the learned potential OrbMol-v2, 3 runs (3 to 15 atoms): 11 to 70 s each on 8 vCPUs (AMD EPYC).", "r²SCAN+rVV10 relaxation of a molecule in our DFT code, with the learned potential OrbMol-v2 choosing the steps, 4 runs (3 to 15 atoms): 18 to 467 s each on 16 vCPUs (AMD EPYC, Intel Xeon).", "r²SCAN+rVV10 single point of a molecule in our DFT code, with a search for lower electronic states, 2 runs (3 to 6 atoms): 62 to 79 s each on 8 vCPUs (AMD EPYC, Intel Xeon).", "rev-vdW-DF2 single point of a molecule in our DFT code, with a search for lower electronic states, 2 runs (3 to 6 atoms): 24 to 40 s each on 8 vCPUs (AMD EPYC).", "RPBE single point of a molecule in our DFT code, with a search for lower electronic states, 2 runs (3 to 6 atoms): 12 to 25 s each on 8 vCPUs (AMD EPYC).", "HSE06-D3(BJ) single point of a molecule in our DFT code, with a search for lower electronic states (6 atoms): 26 s on 8 vCPUs (AMD EPYC).", "a run of our DFT code that needed more memory (6 atoms): 226 s on 8 vCPUs (Intel Xeon).", "ωB97M-V single point of a molecule in our DFT code, with a search for lower electronic states (6 atoms): 77 s on 16 vCPUs (AMD EPYC).", "r²SCAN+rVV10 single point of a molecule in our DFT code, with a search for lower electronic states, 2 runs (15 atoms): 126 to 182 s each on 16 vCPUs (AMD EPYC, Intel Xeon).", "rev-vdW-DF2 single point of a molecule in our DFT code, with a search for lower electronic states (15 atoms): 144 s on 16 vCPUs (Intel Xeon).", "RPBE single point of a molecule in our DFT code, with a search for lower electronic states (15 atoms): 45 s on 16 vCPUs (Intel Xeon).", "HSE06-D3(BJ) single point of a molecule in our DFT code, with a search for lower electronic states (15 atoms): 110 s on 16 vCPUs (AMD EPYC).", "ωB97M-V single point of a molecule in our DFT code, with a search for lower electronic states (15 atoms): 269 s on 32 vCPUs (AMD EPYC).", "HSE06-D3(BJ) single point of a molecule in our DFT code, with a search for lower electronic states (3 atoms): 17 s on one H200.", "ωB97M-V single point of a molecule in our DFT code, with a search for lower electronic states (3 atoms): 27 s on one H200.", "HSE06-D3(BJ) single point in our DFT code, with a search for lower electronic states (69 atoms): 52 s on one H200.", "r²SCAN+rVV10 single point of the bulk crystal in our DFT code, with a search for lower electronic states (3 atoms): 8 s on 16 vCPUs (AMD EPYC).", "rev-vdW-DF2 single point of the bulk crystal in our DFT code, with a search for lower electronic states (3 atoms): 6 s on 16 vCPUs (AMD EPYC).", "RPBE single point of the bulk crystal in our DFT code, with a search for lower electronic states (3 atoms): 6 s on 16 vCPUs (AMD EPYC).", "HSE06-D3(BJ) single point of the bulk crystal in our DFT code, with a search for lower electronic states (3 atoms): 100 s on 16 vCPUs (AMD EPYC).", "ωB97M-V single point of the bulk crystal in our DFT code, with a search for lower electronic states (3 atoms): 30 s on one H200."]}